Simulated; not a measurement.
{"formula": "TiPt", "space_group": "Pmma", "property": "relaxed structure and ground state", "method": {"name": "vdW-DF-cx", "program": "VASP 6.6.1", "in_general": "The crystal is relaxed with density functional theory in VASP, a plane-wave PAW code, using vdW-DF-cx, a nonlocal van der Waals functional, with spin. DFT starts from a learned potential's guess (PET-MAD or PET-OMat) where that lies near the starting structure, and from the starting structure too where the guess goes far. A few collinear magnetic orders are tried wherever a moment survives, and the relaxation keeps the starting symmetry unless such an order lowers it. All this is at 0 K, for perfectly ordered crystals, without zero-point energy, spin–orbit coupling or a Hubbard U. VASP gives the energies, forces and stresses, and our own optimiser moves the atoms and the cell, with the stress corrected for the finite cutoff."}, "values": {"volume_Å3_per_atom": 15.18, "density_g_per_cm3": 13.29, "formation_energy_eV_per_atom": -0.948, "band_gap_eV": 0.0, "magnetic_order": "none"}, "structure": {"cell": {"a": 4.583, "b": 2.745, "c": 4.827}, "sites": [["Ti", "2e", 0.25, 0, 0.1962], ["Pt", "2f", 0.25, 0.5, 0.6879]], "relaxed_in": "vdW-DF-cx", "starting_structure": "a calculated one from the Materials Project", "before_relaxation": {"space_group": "Pmma", "cell": {"a": 4.6, "b": 2.768, "c": 4.85}, "sites": [["Ti", "2e", 0.25, 0, 0.1988], ["Pt", "2f", 0.25, 0.5, 0.6878]]}}, "notes_on_the_results": {"notes": ["Relaxed TiPt: space group Pmma, 4 atoms in the primitive cell, 15.18 Å³ per atom, 13.29 g/cm³", "Neighbours: Ti has 8 Pt (4 at 2.73, 2 at 2.74 and 2 at 2.81 Å) and 4 Ti (2 at 2.74 and 2 at 2.97 Å) [anticuboctahedron]. Pt has 8 Ti (4 at 2.73, 2 at 2.74 and 2 at 2.81 Å) and 4 Pt (2 at 2.74 and 2 at 2.92 Å) [anticuboctahedron].", "Formation energy: −0.948 eV per atom, from ω-Ti (space group P6/mmm; vdW-DF-cx puts this form 14 meV per atom lower than hcp Ti) and fcc Pt (space group Fm-3m).", "Magnetism: no moments. No lower state came from starting with parallel or opposed spins. The first, coarse run had moments, which died in the relaxation.", "Band gap (vdW-DF-cx): none, so it is a metal. The density of states at the Fermi level, averaged over about 0.1 eV, is 0.97 per eV per atom."]}, "run_times": {"this_calculation": ["VASP, vdW-DF-cx single point, 9 runs (light settings): from 38 s (4 atoms, 384 k-points) to 2.9 min (8 atoms, 192 k-points, spin-polarised) on 16 vCPUs, summing to 10 min.", "The learned potential PET-OMat, finite-difference Hessian to precondition DFT's relaxation, 3 runs (4 atoms): 8 to 10 s each on 4 vCPUs (AMD EPYC), summing to 28 s.", "VASP, vdW-DF-cx relaxation, 3 runs (4 atoms): from 3.5 min to 5.8 min (both of those: 320 k-points, spin-polarised, 4 steps) on 16 vCPUs, summing to 14 min.", "VASP, vdW-DF-cx single point with band energies (4 atoms, 672 k-points, bands at 320 k-points): 86 s on 16 vCPUs (AMD EPYC).", "Together these used 7.0 vCPU-hours."]}}